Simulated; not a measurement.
{"formula": "Hf3Pt2CuZn3", "space_group": "P-62m", "property": "plasma frequency and Fermi velocity", "method": {"name": "r²SCAN", "program": "The DFT code and BoltzTraP2 26.3.1", "known_error": "In our tests on 28 metals, its plasma frequencies missed the measured ones by 13% in the median and were mostly too high, most of all in the magnets Fe and FeSn, at 1.7 and 2.6 times the measured."}, "notes": ["BoltzTraP2 interpolated the bands from 120 irreducible k-points. The sums over the Fermi surface are at 300 K, without spin–orbit coupling. The plasma frequency is Drude's, unscreened. All electrons are taken to have one mean free path λ, which isn't calculated. Correlations that make electrons heavier are left out."], "structure": {"cell": {"a": 7.136, "c": 3.391}, "sites": [["Hf", "3f", 0.4025, 0, 0], ["Pt", "2d", "1/3", "2/3", 0.5], ["Cu", "1a", 0, 0, 0], ["Zn", "3g", 0.7462, 0, 0.5]], "relaxed_in": "r²SCAN", "starting_structure": "a calculated one from the Open Quantum Materials Database"}, "values": {"plasma_frequency_eV": 3.67, "rms_fermi_velocity_1e5_m_per_s": 3.74, "resistivity_times_mean_free_path_1e-16_ohm_m2": 16.2, "lowest_plasma_frequency_eV": 2.24, "highest_plasma_frequency_eV": 5.51, "resistivity_times_mean_free_path_along_best_axis_1e-16_ohm_m2": 8.0, "resistivity_times_mean_free_path_along_worst_axis_1e-16_ohm_m2": 33.1}, "ground_state": {"method": "r²SCAN", "program": "dft", "energy_above_hull_meV_per_atom": 0, "magnetic_order": "none"}, "notes_on_the_results": {"notes": ["The plasma frequency is 2.24 eV in the ab plane and 5.51 along c, with a root mean square of 3.67. On their own k-mesh, these sums have 0.61 states per eV and atom at the Fermi level.", "The resistivity times λ is 33.1 × 10⁻¹⁶ Ω m² in the ab plane and 8.00 along c, with a harmonic mean of 16.2."]}, "run_times": {"this_property": ["r²SCAN single point with band energies, 2 runs (9 atoms, 432 k-points): 25 s (bands at 64 k-points) and 33 s (bands at 120 k-points) on 4 vCPUs (AMD EPYC).", "r²SCAN single point with band energies (9 atoms, 432 k-points, bands at 320 k-points): 28 s on 16 vCPUs (AMD EPYC).", "BoltzTraP2, band interpolation and Boltzmann transport, 2 runs (9 atoms, 6 bands): 4 s (64 irreducible k-points) and 6 s (120 irreducible k-points) on 4 vCPUs (AMD EPYC).", "Together these used 12 vCPU-minutes."]}}